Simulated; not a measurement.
{"film": "amorphous In–Ga–Zn oxide (In:Ga:Zn = 5:1:6)", "defect": "one N in place of an O", "series": "N atoms in place of O in amorphous In–Ga–Zn oxide (In:Ga:Zn = 5:1:6), from site to site", "method": "Plane-wave PAW DFT in our DFT code, at the one k-point (¼, ¼, ¼) and at the film's own fixed lattice. r²SCAN found the structures, with the middle of a smooth cutoff at 330 eV in the searches and then at 540 eV. HSE06, DD-PBE0 and HISS are single points at those structures, at 510 eV. DD-PBE0 has 1/ε∞ = 0.256 of exact exchange, by the film's calculated ε∞, and HISS is a double range-separated hybrid. An even number of electrons was relaxed without spin, and then tested for a lower magnetic state in r²SCAN, but not in the hybrids. \"HSE06, relaxed\" is no single point, but has each structure converged again in HSE06. At each charge DFT relaxed starting structures about the site. Where a first round of those gave a form of the wanted sort, with an even number of electrons, a learned potential proposed more. The lowest form of that sort was taken, which needn't be the lowest in the cell. Where hops were searched, it then settled, step by step, into any lower minimum that it reaches with its charge kept, either over less than 0.2 eV or, if that minimum is no hop away, by a way no higher than its lowest hop. The film wasn't annealed about it. At −1 it's the ion N³⁻ at the chosen O's site, or within 2.5 Å of it. At 0 that N has one hole, and at +1 it's bonded to a neighbouring O, wherever the two then lie. A lone N with two holes, or one that is bonded to several O, wasn't searched. A single hole counts as trapped if two atoms have at least 0.45 of its spin in r²SCAN, by Hirshfeld's moments. r²SCAN tends to spread a hole, and to distort the film too little about it. It may find none where a hybrid would, and the hybrids' single points may bind one too weakly. That, or a missed form, would make the correlation energy U too low. A formation energy has the Fermi level at the same method's conduction edge, counts N from ½N₂ and O from ½O₂ at rest, and has Kumagai and Oba's correction for a charge's images. A level (q/q′) is the Fermi level at which those charges' lowest forms tie. Unless they say otherwise, levels are counted from the same method's conduction edge in the perfect cell, with its atoms at rest, so a positive one is in the band. The valence edge is that cell's highest filled level, and a level under it means that the holes would rather be in the band. Two charges' forms may lie at different places, and what is calculated from both then includes the energy of that move. The edges are from a 2×2×2 mesh through Γ. Electrons that spread over more than a quarter of the atoms are the band's, and give no value. Atoms' charges and spins, lengths and harmonic wavenumbers are r²SCAN's, the last with all but the defect's own atoms held. A free energy adds the ideal gases, those atoms' modes and an O₂'s spin states, less the chosen O's three modes for each O of the film that those atoms include or replace, and no other change in the film's vibrations or edges. To see whether the glass itself had relaxed, each of r²SCAN's forms was undone and relaxed, which can miss a gain. A form one hop away wasn't, and may include one. It's the end of a hop that was recorded, and others may end lower. In, Ga and Zn count as bonded to O, F or N within 2.65, 2.35 and 2.5 Å, and to Cl within 0.35 more. Two anions are bonded within 2.1 Å, or 2.3 with Cl. A metal's count of O leaves out an added O₂. Its bond to O is broken or made if it passes that length by 0.15 Å on both sides. Coordinates are in Å from the middle of the defect's anions, or from the O that has most of a lone hole, as are a form's distances to the chosen site and to other forms. The film's change leaves out any atom that is added or taken out, with its bonds.", "film's_making": "The film is modelled by 7 cubic, periodic and stoichiometric cells of 162 atoms, with no surface and no hydrogen of their own. A learned potential cooled each from a melt, at 10 K/ps from 1,900 to 700 K, at no pressure. 1 more of this film's cells was dropped for beginning to crystallise. r²SCAN relaxed the cells to zero pressure, though a cube keeps a shear stress of about 1 GPa, and aged them: it put a vacancy (neutral, and +2) or a proton at each O, or a hydride beside each metal atom, relaxed, undid that and relaxed again, and kept any form that was over 0.04 eV lower with no O–O or metal–metal bond. A wider search can still find lower ones. A sputtered or ALD film isn't made so, and its structure may differ.", "known_errors": "At 30 sites of ten such defects in three compositions, r²SCAN's search was repeated with up to twice the starts and other random shakes. Of their 55 forms, 51 kept their energy within 0.05 eV. The other four differed by 0.3 to 0.5 eV (20 to 35% of r²SCAN's mean gap), two each way, so a search can miss a lower form. In cells four times as large, relaxed again in r²SCAN at the lower cutoff and with no new search, 55 formation energies moved by 0.13 eV, and 39 levels by 0.12 (root mean squares; both about 9% of that gap). Those of charged added O, of two holes and of two trapped electrons moved by up to 0.5. At the same structures, 16 r²SCAN levels differed in VASP by 0.04 eV, and 47 formation energies by 0.08 (root mean squares; 3 and 6% of that gap). From each method's conduction edge, 27 two-electron levels of added O, and of N, F or Cl in an O's place, lay on average 0.60 eV higher in r²SCAN than in the RPA with G₀W₀'s edge, and 0.42 higher in HSE06 (20 and 14% of G₀W₀'s gap). DD-PBE0's and HISS's differed from the RPA's by 2 and 4% of it (root mean squares).", "lab_check": "No energy or level of this defect in an amorphous film was compared with a measurement, so those and their trends with composition are unchecked. In crystals, the enthalpies of making Zn₃N₂, GaN and InN from their metals' oxides and N₂, with O₂ given off, were compared with measured ones, at 298 K and with r²SCAN's harmonic modes. HSE06's were 8% too low (0.39 eV for each N; a root mean square), which misses our bar of 0.2 eV, DD-PBE0's 8%, r²SCAN's 6% and HISS's 3%. HSE06's changes between metals were off by 22% of the measured changes, within our bar of 50%. In crystalline ZnO, the (0/−1) level's depth under the conduction edge was compared with a measured optical threshold. HSE06's was 45% too shallow (0.95 eV), which misses our bar of 0.3 eV, r²SCAN's 72%, DD-PBE0's 30% and HISS's 27%, though a threshold can overstate a level's depth. There HSE06 puts most of the neutral form's hole on N, as is observed. The level's change between oxides is unchecked. HSE06's gap of amorphous InGaZnO₄ is 21% under measured ones, and DD-PBE0's and HISS's are 8 to 9% over.", "cell": {"atoms": "In30 Ga6 Zn36 O90", "side_Å": 12.78, "film's_density_g/cm³": 6.14}, "site": "cell 3, site 73 (InGaZn), an O that was chosen at random, apart from its cell's others, though its defect then led to a lower form of the cell", "that_O_in_the_perfect_film": {"Bader_charge_e": -1.29, "electron's_potential_energy_over_the_mean_at_O_eV": 0.24}, "cell's_gap_eV": {"r²SCAN": 0.94, "HSE06": 2.03, "DD-PBE0": 2.77, "HISS": 2.91, "HSE06, relaxed": 2.09}, "calculated_static_permittivity_in_the_correction": 13.6, "charges": [{"charge": "+1", "starting_structures": "42", "it_is": "N bonded to an O", "bonds": ["O–N at 1.527 Å"], "its_anions": [{"atom": "O", "its_metals_(and_how_many_O_each_has)": "Zn at 2.07 Å (4 O), In at 2.11 Å (5 O)", "Bader_charge_e": -0.89}, {"atom": "N", "its_metals_(and_how_many_O_each_has)": "Ga at 1.93 Å (3 O), Zn at 1.97 Å (3 O), Zn at 2.20 Å (3 O)", "Bader_charge_e": -0.88}], "from_the_chosen_site_Å": 0.85, "film's_change": {"furthest_move": "O by 1.46 Å", "move_over_0.5_Å": "2 O, 1 In and 1 Zn", "bonds_broken": "3 In–O and 3 Zn–O", "bonds_made": "1 In–O and 1 Zn–O"}, "atoms_within_3.5_Å_xyz": "O -0.27 -0.16 -0.70; N 0.27 0.16 0.70; Ga 2.07 -0.53 0.78; Zn 0.39 2.04 1.27; Zn -0.37 -1.59 1.87; In -0.81 1.53 -1.85; Zn -1.55 -1.75 -1.01; O -2.02 -1.67 0.87; O 1.36 -2.25 1.13; O -0.01 3.06 -0.57; O 1.27 1.39 -2.58; Zn 1.07 -3.13 -0.63; In -3.23 -0.04 1.31", "its_own_atoms'_wavenumbers_cm⁻¹": [756, 642, 514, 414, 318, 216], "highest_filled_Kohn–Sham_level,_where_it's_over_the_valence_edge_and_lies_at_the_defect,_from_the_conduction_edge_eV": {"r²SCAN": -0.62, "HSE06": -1.6, "DD-PBE0": -2.34, "HISS": -2.43, "HSE06, relaxed": -1.53}, "formation_energy_eV": {"r²SCAN": 4.44, "HSE06": 4.38, "DD-PBE0": 4.72, "HISS": 4.88, "HSE06, relaxed": 4.4}, "of_which_the_images'_correction_in_r²SCAN_eV": 0.08, "to_add_for_a_free_energy_eV": {"against": "1 bar of N₂ and 0.2 bar of O₂"}}, {"charge": "0", "starting_structures": "8, of which 1 shared their charge with a band, or had no bond to hold it", "its_anions": [{"atom": "N", "its_metals_(and_how_many_O_each_has)": "Ga at 1.89 Å (3 O), Zn at 1.91 Å (3 O), Zn at 1.98 Å (3 O)", "Bader_charge_e": -1.13, "spin": 0.77}], "atoms_with_at_least_0.1_of_the_hole's_spin": [{"atom": "N", "its_metals_(and_how_many_O_each_has)": "Ga at 1.89 Å (3 O), Zn at 1.91 Å (3 O), Zn at 1.98 Å (3 O)", "Bader_charge_e": -1.13, "spin": 0.77, "is_the_defect's_own_atom": true}], "from_the_chosen_site_Å": 1.08, "film's_change": {"furthest_move": "O by 0.99 Å", "move_over_0.5_Å": "3 O, 1 In and 2 Zn", "bonds_broken": "2 In–O and 4 Zn–O", "bonds_made": "1 In–O and 1 Zn–O"}, "formation_energy_eV": {"r²SCAN": 4.47, "HSE06": 4.35, "DD-PBE0": 4.35, "HISS": 4.18, "HSE06, relaxed": 4.35}}, {"charge": "−1", "starting_structures": "25", "it_is": "a nitride ion", "its_anions": [{"atom": "N", "its_metals_(and_how_many_O_each_has)": "Zn at 1.90 Å (3 O), Ga at 1.90 Å (3 O), Zn at 2.13 Å (3 O), In at 2.25 Å (4 O)", "Bader_charge_e": -1.52}], "from_the_chosen_site_Å": 0.47, "film's_change": {"furthest_move": "Zn by 0.86 Å", "move_over_0.5_Å": "1 Zn", "bonds_broken": "2 Zn–O", "bonds_made": "1 Zn–O"}, "its_own_atoms'_wavenumbers_cm⁻¹": [647, 526, 405], "highest_filled_Kohn–Sham_level,_where_it's_over_the_valence_edge_and_lies_at_the_defect,_from_the_conduction_edge_eV": {"r²SCAN": -0.33, "HSE06": -1.28, "DD-PBE0": -2.01, "HISS": -2.06, "HSE06, relaxed": -1.35}, "formation_energy_eV": {"r²SCAN": 4.61, "HSE06": 4.39, "DD-PBE0": 4.09, "HISS": 4.22, "HSE06, relaxed": 4.34}, "of_which_the_images'_correction_in_r²SCAN_eV": 0.1, "to_add_for_a_free_energy_eV": {"against": "1 bar of N₂ and 0.2 bar of O₂", "100 °C": -0.06}}], "between_the_charges'_forms_in_r²SCAN_Å": {"+1 and 0": 1.5, "+1 and −1": 0.9, "0 and −1": 0.7}, "levels_from_the_conduction_edge_eV": {"(+1/−1)": {"r²SCAN": 0.09, "HSE06": 0.01, "DD-PBE0": -0.32, "HISS": -0.33, "HSE06, relaxed": -0.03}, "(+1/0)": {"r²SCAN": 0.03, "HSE06": -0.03, "DD-PBE0": -0.37, "HISS": -0.7, "HSE06, relaxed": -0.05}, "(0/−1)": {"r²SCAN": 0.14, "HSE06": 0.04, "DD-PBE0": -0.26, "HISS": 0.04, "HSE06, relaxed": -0.01}}, "those_levels_over_the_valence_edge_eV": {"(+1/−1)": {"r²SCAN": 1.02, "HSE06": 2.03, "DD-PBE0": 2.45, "HISS": 2.59, "HSE06, relaxed": 2.07}, "(+1/0)": {"r²SCAN": 0.97, "HSE06": 2.0, "DD-PBE0": 2.4, "HISS": 2.22, "HSE06, relaxed": 2.05}, "(0/−1)": {"r²SCAN": 1.08, "HSE06": 2.07, "DD-PBE0": 2.51, "HISS": 2.95, "HSE06, relaxed": 2.09}}, "correlation_energy_U,_the_second_electron's_level_less_the_first's_eV": {"r²SCAN": 0.11, "HSE06": 0.07, "DD-PBE0": 0.11, "HISS": 0.74, "HSE06, relaxed": 0.04}, "stablest_of_these_charges_at_the_conduction_edge,_before_any_hop": {"r²SCAN": "+1", "HSE06": "0", "DD-PBE0": "−1", "HISS": "0", "HSE06, relaxed": "−1"}, "those_methods_agree_on_it": false, "energy_of_filling_it_from_½N₂,_with_electrons_at_the_conduction_edge_eV": {"from charge 0 to −1": {"r²SCAN": 1.4, "HSE06": 1.44, "DD-PBE0": 1.12, "HISS": 1.04, "HSE06, relaxed": 1.4}}, "notes": ["Adding this defect and undoing it lowered the cell by 0.09 eV in r²SCAN, so the search began again from the lower cell, in which the chosen O may have moved, and all values are counted from that."], "note_on_the_runs": "A run of rough relaxations has up to four, with the time of all and the steps of the longest.", "run_times": ["rough r²SCAN relaxations of a search, in our DFT code, 70 runs (162 atoms): 80 to 1,894 s each on 4 vCPUs (AMD EPYC, Intel Xeon).", "relaxations with a learned potential, and not DFT, 4 runs (162 atoms): 5 to 9 s each on one shared H100.", "r²SCAN relaxation and single point, in our DFT code, 4 runs (162 atoms): 184 to 874 s each on 8 vCPUs (AMD EPYC, Intel Xeon).", "single points in HSE06, DD-PBE0, HISS, with the search for lower states, in our DFT code, 4 runs (162 atoms): 60 to 100 s each on one H100.", "HSE06 relaxation and single point, in our DFT code, 4 runs (162 atoms): 23 to 41 s each on one H100.", "r²SCAN force constants by finite differences, in our DFT code, 3 runs (162 atoms): 324 to 996 s each on 8 vCPUs (Intel Xeon).", "the molecule N₂ in each method, with its modes, in our DFT code (2 atoms): 102 s on 8 vCPUs (AMD EPYC).", "the molecule O₂ in each method, in our DFT code (2 atoms): 66 s on one H200.", "rough r²SCAN relaxations of a search, in our DFT code (162 atoms): 49 s on 8 vCPUs (AMD EPYC).", "single points in r²SCAN, HSE06, DD-PBE0, HISS, with the search for lower states, in our DFT code (162 atoms): 139 s on one H100.", "single points in HSE06, with the search for lower states, in our DFT code (162 atoms): 39 s on one H100.", "r²SCAN relaxation and single point, in our DFT code (162 atoms): 16 s on one H200."]}